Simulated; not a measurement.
{"formula": "Ca13Ir2", "space_group": "P-1", "property": "orbital make-up of the electronic states", "method": {"name": "r²SCAN, with Löwdin's projections of the states", "program": "our DFT code", "known_error": "In our tests on 61 crystals, our DFT code and VASP agreed within 0.05 eV on a centre and 1 point on a share nine times in ten, but another choice of orbitals often changes a share by 10 to 60% of itself, and typically moves a centre by 0.1 eV, or by 0.3 for an early metal's d and 0.7 for a metal's p."}, "notes": ["Our DFT code projects the states on free atoms' orbitals, made orthogonal by Löwdin's method, and our own script averages over energy, so counts and shares are approximate.", "A shell's centre is the mean energy of the middle 80% of its filled states, over all its element's atoms, and its marks are the means around their 10% and 90% points. Its count includes its share of the bonds, so a formally empty shell has one too.", "Energies are from the Fermi level, and states are counted down to −12 eV. A shell may have gaps between its marks, so its centre is a mean and needn't be a level. Weight in a distant band can pull a mark far out, and the centre too.", "Densities of states are of both spins, and are converged to about 5%, except beside narrow peaks and in dips. Those at the Fermi level are averaged over about 0.1 eV, so beside a steep edge they take in its tail.", "The rest of the states lies in shells that aren't named, such as most elements' outer s, or in no orbital, as between the atoms. Most metals' empty p shells aren't projected on, so their neighbours' counts and shares take in part of that weight.", "The empty d shell of Ca is projected on for the shares, and not for the counts.", "The d shell of Ca is wide enough to take in part of the neighbours' states, so its weight at the Fermi level can be too high.", "These states are calculated without spin–orbit coupling, which would split Ir 5d."], "structure": {"cell": {"a": 6.871, "b": 8.871, "c": 10.504, "alpha": 65.16, "beta": 83.82, "gamma": 82.57}, "sites": [["Ca", "1a", 0, 0, 0], ["Ca", "2i", 0.0824, 0.8507, 0.694], ["Ca", "2i", 0.1453, 0.697, 0.3824], ["Ca", "2i", 0.2309, 0.538, 0.0773], ["Ca", "2i", 0.305, 0.3803, 0.7688], ["Ca", "2i", 0.3782, 0.2287, 0.4678], ["Ca", "2i", 0.467, 0.0728, 0.1562], ["Ir", "2i", 0.1932, 0.115, 0.7319]], "relaxed_in": "r²SCAN", "starting_structure": "a calculated one from the Alexandria database"}, "values": {"filled_shells": {"Ir 5d": {"electrons_per_atom": 9.0, "centre_eV": -2.09, "lower_mark_eV": -2.3, "upper_mark_eV": -1.7}}, "states_at_the_fermi_level_per_eV_per_atom": 0.77, "mean_states_per_eV_per_atom_in_ranges_from_the_fermi_level": {"−1.5 to 0 eV": 0.61, "−0.3 to 0 eV": 0.75, "0 to 0.3 eV": 0.82, "0 to 1.5 eV": 1.07}, "shares_at_the_fermi_level_percent": {"Ca 3d": 63, "Ir 5d": 2, "the rest": 35}, "states_at_the_fermi_level_per_eV_per_atom_of_its_element": {"Ca 3d": 0.56, "Ir 5d": 0.098}}, "ground_state": {"method": "r²SCAN", "program": "our DFT code", "energy_above_hull_meV_per_atom": 17, "magnetic_order": "none"}, "notes_on_the_results": {"notes": ["Within 1.5 eV of the Fermi level the density of states, per eV and atom and averaged over about 0.1 eV, is highest (1.44) at +0.95 eV. Within 1.5 eV of the Fermi level it is lowest (0.43) at −1.40 eV."]}, "run_times": {"this_property": ["Our DFT code, r²SCAN single point with density of states, 2 runs (15 atoms, 100 k-points, 560-point k-mesh for the density of states): 81 to 90 s each on 16 vCPUs (AMD EPYC).", "Of these, the runs added for the analysis of the shells (methods run: r²SCAN) used 24 vCPU-minutes.", "Of these, the runs added for the analysis of the Fermi level (methods run: r²SCAN) used 22 vCPU-minutes.", "A calculation may also rest on runs that weren't added for it."]}}